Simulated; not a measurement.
{"property": "formation energy and charge levels of a defect in a 2D semiconductor or insulator", "host": "monolayer ZrS₂ (1T)", "formula": "ZrS2", "defect": "Nb on a site of Zr", "symbol": "Nb_Zr", "series": ["Atoms on a site of Zr, in monolayer ZrS₂, with what is put in changing", "Monolayers with Nb on the site of a cation, with the host changing"], "method": "Plane-wave PAW DFT in our DFT code, on a free-standing monolayer that repeats only in its plane, with no symmetry and no vibrations. r²SCAN+rVV10 made 43 rough relaxations in a cell of 36 sites at one k-point, from different sites, remade bonds, random moves and net spins, and from the lowest neutral shapes among 120 relaxations in the learned potential PET-MAD and in another. r²SCAN+rVV10 relaxed the lowest few at each charge in the main cell of 108 sites at Γ, and HSE06, which has no dispersion here, relaxed the lowest few of those, and each charge's shape at the next. r²SCAN+rVV10 also tried HSE06's lowest. rev-vdW-DF2 relaxed only r²SCAN+rVV10's lowest, or failing that HSE06's. Each of these three functionals has its own lattice, which is held. Forces were brought under 0.025 eV/Å. The charges from −2 to +2 were tried. The screened hybrid is a single point on HSE06's structure. It is r²SCAN with a share of exact exchange that follows the sheet's calculated screening, from 9% at short range to 100% at long range. Spin–orbit coupling is only in the values that name it, which are single points with any moment along the normal. Each listed charge's lowest state in the main cell was tested by our DFT code's search for lower electronic states. A charged cell is corrected to a lone defect by our own form of the dielectric-slab correction (after Komsa and others, Phys. Rev. X 4, 031044), with r²SCAN+rVV10's static polarisabilities and the far atoms' potentials.", "lab_check_and_known_error": "This kind missed its lab check for levels, sites and ionisation energies, and passed it for the type of doping. The levels were measured by tunnelling in Mo and W dichalcogenides on substrates, while these sheets are free, and are themselves uncertain by 0.1 to 0.35 eV. With spin–orbit shifts added, HSE06's one-electron levels missed 21 measured depths by 0.30 eV on average (14% of the gap, against a mark of 10%), mostly by being shallower, and ordered 87% of clearly different pairs rightly. Its charge transition levels missed 12 by 0.29 eV (15%), the screened hybrid's by 0.27 (14%), and both ordered only 55% rightly. HSE06 had the measured type of doping in 24 of 26 cases, and the site, shape or spin in 10 of 14, some of them measured on thicker crystals, and two hosts' ionisation energies missed by 3% on average. Before doubtful measurements were set aside those were 25 of 29, 10 of 15 and, for three hosts, 6%. No formation energy was checked against a measurement. In r²SCAN+rVV10, and mostly in Mo and W dichalcogenides, a cell about twice as large moved formation energies and levels by 0.02 eV on average (under 1% of the mean energy or gap), though a shallow carrier's can move by 0.2. In that functional VASP repeated 49 formation energies to 0.02 eV on average (0.7% of their mean size), and 99 levels to under 0.01 eV (0.3% of the gap). In 59 cases from across this kind, a search with three times the starts found an HSE06 state that was over 0.1 eV lower (4% of a typical gap) at 10 of 195 charges, by up to 0.85 eV, though at none in a Mo or W dichalcogenide.", "definitions": "A defect counts as named while its guests stay near their sites and no other atom leaves its own by most of a bond. Other defects of the same atoms, such as swaps, weren't searched in full. Charge transition levels are thermodynamic, between the lowest shapes and spins found at each charge, and include the weakly screened energy of charging a sheet in vacuum. Of the band gaps, only the screened hybrid's and G₀W₀'s have that energy too, so a level just beyond another method's edge (a negative depth) can be inside a free sheet's gap. The screened hybrid's depths can be a few tenths of an eV too large, as its gap is mostly wider than G₀W₀'s and lacks spin–orbit coupling. A substrate or a dielectric would narrow the gap, and make donors and acceptors shallower. A carrier spreads over the cell if its mean weight on the outer half of the atoms is over 60% of that on all. A charge that is only such a carrier isn't counted, and a method that doesn't hold a charge has no value for its levels. A defect that is positive at mid-gap acts as a donor, and one that is negative as an acceptor, while a neutral one may still be a deep trap. There two charges are given where a level lies within 0.1 eV, and a neutral defect's spread carrier counts as given up. The screening length is 2π times the in-plane polarisability. One-electron levels are Kohn–Sham eigenvalues above that method's valence band, aligned by the far atoms with no charge correction. They're among the ten bands on either side of the last filled one, less those that spread over the cell. Without spin or spin–orbit coupling each holds two electrons. HSE06's solid reservoirs have r²SCAN+rVV10's cells, which are scaled to its own minimum unless they hold layers, chains or molecules. In a limit that is rich in one of the host's elements, the monolayer sets the other's, and no further compound is considered. A method in which the monolayer is unstable against its elements has no such limits. Heights count from the bent sheet, and nearest atoms are in Å from the defect's middle, with z along the normal. Moments are Hirshfeld's. A small v is a vacancy.", "notes": ["At the charge +2, r²SCAN+rVV10 didn't hold a further hole at the defect."], "host_values": {"lattice_constants_Å": {"HSE06": [3.678], "r²SCAN+rVV10": [3.678], "rev-vdW-DF2": [3.664]}, "bonds_in_HSE06_Å": {"Zr–S": [2.56]}, "band_gap_eV": {"HSE06": 2.05, "screened hybrid": 2.86, "r²SCAN+rVV10": 1.54, "rev-vdW-DF2": 1.14, "r²SCAN+rVV10 with spin–orbit coupling": 1.49, "G₀W₀ from r²SCAN, on HSE06's structure": 2.77}, "valence_band_from_the_vacuum_eV": {"HSE06": -7.11, "screened hybrid": -7.51, "r²SCAN+rVV10": -6.8, "rev-vdW-DF2": -6.59, "r²SCAN+rVV10 with spin–orbit coupling": -6.76}, "static_screening_length_in_r²SCAN+rVV10_Å": 122.3, "carriers_trapped_by_the_perfect_sheet": {"about": "In the same cells and methods, the sheet with no defect was searched for a pair of holes or of electrons that traps itself, from joined atoms and broken bonds, and in HSE06 for a single carrier, from a few distortions. A positive depth means that they are lower trapped than in the band, and a negative one that the state is metastable. No barrier to trapping was calculated, and none of this was checked against a measurement.", "states": [{"carriers": "two holes", "structure_in_HSE06": "Of the host's atoms, these have drawn together: S–S from 3.68 to 2.08 Å. Of the host's atoms, these have drawn apart: S–Zr from 2.56 to 3.67 Å (×2). The sheet bends by 0.3 Å across the cell.", "transition": "(+2/0)", "above_the_valence_band_eV": {"HSE06": -0.04, "screened hybrid": 0.24, "r²SCAN+rVV10": -0.44}}]}, "formation_energy_eV_per_formula_unit": {"HSE06": -5.29, "r²SCAN+rVV10": -5.19, "rev-vdW-DF2": -4.7}}, "formation_energy_when_neutral_eV": {"from bcc Nb and hcp Zr": {"HSE06": 2.34, "r²SCAN+rVV10": 2.4, "rev-vdW-DF2": 2.22}, "on the two limits": "They are lower bounds, since a guest's own compounds with the host's elements may form first, which can raise them by several eV.", "Zr-rich, with Nb from bcc Nb": {"HSE06": 2.34, "r²SCAN+rVV10": 2.4, "rev-vdW-DF2": 2.22}, "S-rich, with Nb from bcc Nb": {"HSE06": -2.95, "r²SCAN+rVV10": -2.79, "rev-vdW-DF2": -2.48}}, "charge_with_the_Fermi_level_at_mid_gap": {"HSE06": "+1", "screened hybrid": "+1", "r²SCAN+rVV10": "+1", "rev-vdW-DF2": "+1"}, "charges_stable_within_the_gap": {"HSE06": [1, 0, -1], "screened hybrid": [1, 0, -1, -2]}, "charge_transition_levels": [{"transition": "(+1/0)", "from_the_vacuum_eV": {"HSE06": -5.92, "screened hybrid": -5.93, "r²SCAN+rVV10": -5.84, "rev-vdW-DF2": -5.85, "r²SCAN+rVV10 with spin–orbit coupling": -5.84}, "above_the_valence_band_eV": {"HSE06": 1.19, "screened hybrid": 1.58, "r²SCAN+rVV10": 0.96, "rev-vdW-DF2": 0.75, "r²SCAN+rVV10 with spin–orbit coupling": 0.92}, "below_the_conduction_band_eV": {"HSE06": 0.87, "screened hybrid": 1.28, "r²SCAN+rVV10": 0.57, "rev-vdW-DF2": 0.39, "r²SCAN+rVV10 with spin–orbit coupling": 0.57}}, {"transition": "(0/-1)", "from_the_vacuum_eV": {"HSE06": -5.34, "screened hybrid": -5.38, "r²SCAN+rVV10": -5.35, "rev-vdW-DF2": -5.42, "r²SCAN+rVV10 with spin–orbit coupling": -5.35}, "above_the_valence_band_eV": {"HSE06": 1.77, "screened hybrid": 2.13, "r²SCAN+rVV10": 1.45, "rev-vdW-DF2": 1.17, "r²SCAN+rVV10 with spin–orbit coupling": 1.41}, "below_the_conduction_band_eV": {"HSE06": 0.28, "screened hybrid": 0.73, "r²SCAN+rVV10": 0.09, "rev-vdW-DF2": -0.03, "r²SCAN+rVV10 with spin–orbit coupling": 0.09}}, {"transition": "(-1/-2)", "from_the_vacuum_eV": {"HSE06": -4.78, "screened hybrid": -4.82, "r²SCAN+rVV10": -4.9, "rev-vdW-DF2": -5.06, "r²SCAN+rVV10 with spin–orbit coupling": -4.9}, "above_the_valence_band_eV": {"HSE06": 2.33, "screened hybrid": 2.69, "r²SCAN+rVV10": 1.9, "rev-vdW-DF2": 1.53, "r²SCAN+rVV10 with spin–orbit coupling": 1.86}, "below_the_conduction_band_eV": {"HSE06": -0.28, "screened hybrid": 0.17, "r²SCAN+rVV10": -0.36, "rev-vdW-DF2": -0.39, "r²SCAN+rVV10 with spin–orbit coupling": -0.36}}], "agreement_of_the_methods": "HSE06, r²SCAN+rVV10 and rev-vdW-DF2 agree on the sign of the formation energy from the elements, and span 0.18 eV, or 7% of the largest. HSE06, screened hybrid, r²SCAN+rVV10 and rev-vdW-DF2 agree on its charge at mid-gap. From the vacuum, the 4 functionals' (+1/0) levels span 0.09 eV, or 4% of HSE06's gap. From the vacuum, the 4 functionals' (0/-1) levels span 0.08 eV, or 4% of HSE06's gap. From the vacuum, the 4 functionals' (-1/-2) levels span 0.28 eV, or 14% of HSE06's gap.", "states": [{"charge": 1, "method": "HSE06", "net_spin_μB": 0, "structure": "One Nb lies 0.17 Å along the normal from a site of Zr, with 6 S at 2.40 (×2), 2.41, 2.51 and 2.54 (×2) Å and 6 Zr at 3.69 (×5) and 3.71 Å.", "Bader_charges_e": ["Nb +2.15"], "one_electron_levels_in_the_gap_eV": {"HSE06": ["1.83: empty, 38% on S, 32% on Zr, 30% on Nb", "1.89 (×2): empty, 37% on S, 32% on Nb, 31% on Zr"], "r²SCAN+rVV10 with spin–orbit coupling": ["1.23 (×2): empty", "1.30 (×4): empty"]}, "charge_correction_eV": 0.44, "nearest_atoms": ["Nb 0.00 0.00 -0.16", "S -0.01 -2.03 -1.42", "S 1.76 1.04 -1.41", "S -1.78 1.04 -1.41", "S 1.71 -0.98 1.40", "S -1.73 -0.98 1.40", "S -0.01 2.01 1.41", "Zr -1.83 3.22 0.07", "Zr 1.86 -3.18 0.06", "Zr -3.69 0.00 0.06", "Zr 1.82 3.22 0.07", "Zr 3.68 0.00 0.06", "Zr -1.88 -3.17 0.07"]}, {"charge": 0, "method": "HSE06", "net_spin_μB": 1, "structure": "One Nb lies on a site of Zr, with 6 S at 2.47 (×2) and 2.53 (×4) Å and 6 Zr at 3.60 (×2) and 3.67 (×4) Å.", "largest_moments_μB": ["Nb 0.68"], "Bader_charges_e": ["Nb +1.96"], "one_electron_levels_in_the_gap_eV": {"HSE06": ["0.84: up, filled, 49% on Nb, 37% on S, 13% on Zr", "1.96 (×2): up, empty, 42% on Zr, 38% on S, 19% on Nb"], "r²SCAN+rVV10 with spin–orbit coupling": ["0.95: filled", "1.37 (×2): empty", "1.45 (×2): empty"]}, "nearest_atoms": ["Nb 0.00 0.00 0.01", "S 1.76 1.02 -1.37", "S -1.78 -1.02 1.38", "S -1.79 1.03 -1.45", "S -0.01 -2.06 -1.45", "S 1.79 -1.03 1.46", "S 0.00 2.07 1.46", "Zr 1.80 -3.12 0.00", "Zr -1.80 3.12 0.00", "Zr 3.67 -0.01 0.06", "Zr 1.82 3.18 0.06", "Zr -3.67 0.01 -0.06", "Zr -1.83 -3.18 -0.06"]}, {"charge": -1, "method": "HSE06", "net_spin_μB": 2, "structure": "One Nb lies on a site of Zr, with 6 S at 2.54 (×4) and 2.58 (×2) Å and 6 Zr at 3.56 (×4) and 3.66 (×2) Å.", "largest_moments_μB": ["Nb 1.20", "S 0.08", "S 0.08", "Zr 0.07", "Zr 0.07", "Zr 0.07", "Zr 0.07"], "Bader_charges_e": ["Nb +1.76"], "one_electron_levels_in_the_gap_eV": {"HSE06": ["1.11 (×2): up, filled, 47% on Nb, 36% on S, 18% on Zr", "2.01: up, empty, 50% on Zr, 39% on S, 10% on Nb"], "r²SCAN+rVV10 with spin–orbit coupling": ["1.08 (×2): filled", "1.41: empty"]}, "charge_correction_eV": 0.44, "nearest_atoms": ["Nb 0.00 0.00 0.00", "S 1.80 1.06 -1.43", "S -0.02 -2.09 -1.43", "S -1.80 -1.06 1.44", "S 0.02 2.09 1.44", "S -1.82 1.05 -1.51", "S 1.82 -1.05 1.51", "Zr 1.78 -3.09 0.04", "Zr 3.56 0.00 0.04", "Zr -1.78 3.09 -0.04", "Zr -3.57 0.00 -0.04", "Zr 1.83 3.17 0.00", "Zr -1.83 -3.16 0.00"]}, {"charge": -2, "method": "HSE06", "net_spin_μB": 3, "structure": "One Nb lies on a site of Zr, with 6 S at 2.58 Å and 6 Zr at 3.55 (×5) and 3.56 Å.", "largest_moments_μB": ["Nb 1.52", "Zr 0.12", "Zr 0.12", "Zr 0.12", "Zr 0.11", "Zr 0.11", "Zr 0.11"], "Bader_charges_e": ["Nb +1.62"], "one_electron_levels_in_the_gap_eV": {"HSE06": ["1.34 (×2): up, filled, 41% on Nb, 36% on S, 23% on Zr", "1.44: up, filled, 42% on Nb, 34% on S, 24% on Zr"], "r²SCAN+rVV10 with spin–orbit coupling": ["1.18 (×2): filled", "1.25: filled"]}, "charge_correction_eV": 1.77, "nearest_atoms": ["Nb 0.00 0.00 0.00", "S 0.00 2.11 1.49", "S 1.82 -1.05 1.49", "S 0.00 -2.10 -1.49", "S -1.82 1.06 -1.49", "S -1.82 -1.04 1.49", "S 1.82 1.06 -1.49", "Zr 1.77 -3.07 0.00", "Zr -1.78 -3.07 0.00", "Zr 3.55 0.01 0.00", "Zr 1.77 3.08 0.00", "Zr -1.78 3.08 0.00", "Zr -3.55 0.01 0.00"]}], "run_times": ["r²SCAN+rVV10 single point in our DFT code (36 atoms): 11 s on 4 vCPUs (AMD EPYC).", "r²SCAN+rVV10 rough relaxations of the search, up to eight in turn, in our DFT code, 12 runs (36 atoms): 48 to 616 s each on 4 vCPUs (AMD EPYC, Intel Xeon).", "relaxations with a learned potential, and not DFT (36 atoms): 6 s on one shared H100.", "relaxations with the learned potential PET-MAD, and not DFT (36 atoms): 57 s on 16 vCPUs (Intel Xeon).", "r²SCAN+rVV10 single point in our DFT code, 6 runs (108 atoms): 29 to 120 s each on 16 vCPUs (AMD EPYC, Intel Xeon 6975P-C).", "r²SCAN+rVV10 relaxation in our DFT code, 7 runs (108 atoms): 77 to 214 s each on 16 vCPUs (AMD EPYC, Intel Xeon).", "HSE06 single point in our DFT code (108 atoms): 15 s on one H200.", "HSE06 relaxation in our DFT code, 4 runs (108 atoms): 14 to 23 s each on one H200.", "HSE06 search for a lower electronic state in our DFT code, 4 runs (108 atoms): 29 to 46 s each on one H200.", "r²SCAN+rVV10 search for a lower electronic state in our DFT code, 5 runs (108 atoms): 180 to 1,091 s each on 16 vCPUs (AMD EPYC, Intel Xeon).", "screened hybrid single point in our DFT code (108 atoms): 24 s on one H100.", "screened hybrid single point with a search for a lower electronic state in our DFT code, 4 runs (108 atoms): 37 to 109 s each on one H200.", "rev-vdW-DF2 single point in our DFT code (108 atoms): 21 s on 16 vCPUs (AMD EPYC).", "rev-vdW-DF2 relaxation with a search for a lower electronic state in our DFT code, 4 runs (108 atoms): 64 to 269 s each on 16 vCPUs (AMD EPYC, Intel Xeon).", "r²SCAN+rVV10 spin–orbit single point in our DFT code (108 atoms): 16 s on one H200.", "r²SCAN+rVV10 spin–orbit single point with a search for a lower electronic state in our DFT code, 3 runs (108 atoms): 15 to 37 s each on one H200.", "r²SCAN+rVV10 spin–orbit single point with a search for a lower electronic state in our DFT code (108 atoms): 41 s on one H100."]}